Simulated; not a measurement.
{"material": "amorphous HfO₂ on InSb", "family": "amorphous insulators on silicon, germanium and other cubic channels", "design": {"channel": "InSb", "host": "Hf", "guest": null, "share": 0.2, "nitrogen": 0}, "what": "one periodic stack of amorphous HfO₂ and InSb(001), with two interfaces", "formula": "Hf58In48O128Sb40", "method": "A stack is periodic, with two abrupt interfaces on InSb(001), and has no native oxide, interlayer, hydrogen or fixed charge. Both of the channel's faces end in In. The insulator has just enough extra anions to take the electrons of the faces' cut bonds. The insulator was melted and quenched between the faces by the learned potential PET-MAD, with every mass set to 25 u, under restraints that keep the channel whole, its back bonds free of anions, the anions apart and the film unpolarised. Then r²SCAN relaxed it for up to about eight steps at one k-point, with the channel's inner planes held, and lined up the two sides by the potentials at their atoms. The insulator's edges are medians over 6 cells of the glass alone, which PET-MAD quenched and r²SCAN relaxed. They are from PBE0 with 1/ε∞ of exact exchange, in one snapshot of PET-MAD's zero-point and 300 K vibrations. The channel's edges are HSE06's at r²SCAN's lattice, with the valence edge raised as spin–orbit coupling raises r²SCAN's. The code is our DFT code, but for the channel's lattice and spin–orbit shift and the glass's ε∞, which are VASP's.", "check_against_measurements": {"summary": "This method failed its check, against internal photoemission from one group on 12 channels and photoemission from seven groups on silicon. Between channels, a change in the insulator's conduction edge over the channel's valence edge was 0.68 eV off (root mean square), where 0.5 was allowed and predicting no change gives 0.70. A change of insulator was 0.69 eV off for electrons, against 0.64, and 0.87 for holes, against 0.92. Without silica, both were about twice as far off as predicting no change. Against internal photoemission, the conduction edges of insulators other than silica lay 0.5 eV too low on silicon, on average, and 0.5 eV too high on germanium. Barriers for holes were 0.7 eV too high on average, and Al₂O₃'s and HfO₂'s on silicon 0.9 to 2.3 eV too high. Nine of the alloy channels weren't compared, SiGe among them. The channel's gap, which the barrier for electrons subtracts, is unchecked, as are the density, the permittivity and the bonds.", "properties": {}}, "caveats": ["The potential feels no long-range field, and it sets where the ions near the interface end up, and so the interface's dipole. Melting eight pairs again in r²SCAN moved their mean barriers by up to 0.7 eV, and the standard errors leave that out.", "A stack has a gap if r²SCAN gives it over 0.3 eV at its one k-point. The others are averaged in, and the mean is unsound if they are the majority.", "By our own rule, a cell is partly crystallised if its cations' strongest Bragg peak is over half a perfect crystal's. Glassy ones have 0.15 to 0.4 of it, and some lie between.", "The hybrid's gaps of these glasses can miss those of real films by about 2 eV either way. Silica's is 9.9 eV against a measured 8.9 (Afanas'ev and Stesmans, 2000)."], "caution": "Some of these results are doubtful; see the notes after them.", "this_stack": {"electron_barrier_ev": 3.576, "hole_barrier_ev": 2.64, "r2scan_gap_at_one_k_point_ev": 0.958}, "mean_of_all_stacks": {"electron_barrier_ev": 3.349, "hole_barrier_ev": 2.868, "percent_with_a_gap": 100.0}, "partly_crystallised": false, "strongest_bragg_peak_of_the_cations": 0.225, "mean_atom_of_the_channel_faces": {"bonds_to_insulator_anions": 2.312, "bonds_to_insulator_cations": 0.25, "bonds_along_the_face": 0.0, "share_with_under_four_bonds": 0.062}, "largest_force_left_ev_angstrom": 0.03, "quench_ps": 13.8, "structure_from_learned_potential": {"lattice_angstrom": [[13.113, 0.0, 0.0], [0.0, 13.113, 0.0], [0.0, 0.0, 32.515]], "sites_fractional": [["In", 0.9874, 0.969, 0.4982], ["In", 0.2257, 0.2453, 0.5044], ["In", 0.9991, 0.525, 0.5103], ["In", 0.2288, 0.743, 0.5113], ["In", 0.4782, 0.9795, 0.4879], ["In", 0.7913, 0.3114, 0.5014], ["In", 0.5076, 0.5313, 0.5021], ["In", 0.7792, 0.77, 0.5175], ["Sb", 0.1201, 0.3909, 0.4573], ["Sb", 0.3623, 0.1341, 0.4511], ["Sb", 0.1297, 0.8668, 0.4512], ["Sb", 0.3684, 0.6407, 0.4533], ["Sb", 0.6223, 0.3854, 0.4566], ["Sb", 0.8779, 0.1351, 0.4601], ["Sb", 0.6386, 0.8661, 0.4564], ["Sb", 0.8729, 0.6383, 0.4563], ["In", 0.004, 0.254, 0.4053], ["In", 0.2492, 0.0002, 0.402], ["In", 0.998, 0.7483, 0.4023], ["In", 0.2543, 0.5044, 0.4047], ["In", 0.4994, 0.252, 0.4036], ["In", 0.751, 0.0035, 0.4061], ["In", 0.5045, 0.7533, 0.4039], ["In", 0.7541, 0.5067, 0.4045], ["Sb", 0.125, 0.125, 0.3529], ["Sb", 0.375, 0.375, 0.3529], ["Sb", 0.125, 0.625, 0.3529], ["Sb", 0.375, 0.875, 0.3529], ["Sb", 0.625, 0.125, 0.3529], ["Sb", 0.875, 0.375, 0.3529], ["Sb", 0.625, 0.625, 0.3529], ["Sb", 0.875, 0.875, 0.3529], ["In", 0.0, 0.0, 0.3025], ["In", 0.25, 0.25, 0.3025], ["In", 0.0, 0.5, 0.3025], ["In", 0.25, 0.75, 0.3025], ["In", 0.5, 0.0, 0.3025], ["In", 0.75, 0.25, 0.3025], ["In", 0.5, 0.5, 0.3025], ["In", 0.75, 0.75, 0.3025], ["Sb", 0.125, 0.375, 0.2521], ["Sb", 0.375, 0.125, 0.2521], ["Sb", 0.125, 0.875, 0.2521], ["Sb", 0.375, 0.625, 0.2521], ["Sb", 0.625, 0.375, 0.2521], ["Sb", 0.875, 0.125, 0.2521], ["Sb", 0.625, 0.875, 0.2521], ["Sb", 0.875, 0.625, 0.2521], ["In", 0.0, 0.25, 0.2016], ["In", 0.25, 0.0, 0.2016], ["In", 0.0, 0.75, 0.2016], ["In", 0.25, 0.5, 0.2016], ["In", 0.5, 0.25, 0.2016], ["In", 0.75, 0.0, 0.2016], ["In", 0.5, 0.75, 0.2016], ["In", 0.75, 0.5, 0.2016], ["Sb", 0.125, 0.125, 0.1512], ["Sb", 0.375, 0.375, 0.1512], ["Sb", 0.125, 0.625, 0.1512], ["Sb", 0.375, 0.875, 0.1512], ["Sb", 0.625, 0.125, 0.1512], ["Sb", 0.875, 0.375, 0.1512], ["Sb", 0.625, 0.625, 0.1512], ["Sb", 0.875, 0.875, 0.1512], ["In", 0.9901, 0.0106, 0.1019], ["In", 0.2588, 0.242, 0.1033], ["In", 0.0029, 0.4984, 0.1037], ["In", 0.2518, 0.7495, 0.1011], ["In", 0.5042, 0.9983, 0.0999], ["In", 0.7461, 0.2502, 0.0961], ["In", 0.5042, 0.4966, 0.0976], ["In", 0.7507, 0.7482, 0.1027], ["Sb", 0.131, 0.3697, 0.0586], ["Sb", 0.3923, 0.142, 0.0482], ["Sb", 0.1351, 0.8961, 0.0563], ["Sb", 0.3631, 0.6161, 0.0479], ["Sb", 0.6333, 0.3862, 0.0391], ["Sb", 0.8641, 0.1138, 0.0453], ["Sb", 0.6172, 0.8575, 0.052], ["Sb", 0.8807, 0.6234, 0.0564], ["In", 0.0031, 0.2555, 0.0083], ["In", 0.2312, 0.046, 0.0083], ["In", 0.9925, 0.7801, 0.0173], ["In", 0.2534, 0.4686, 0.0003], ["In", 0.4791, 0.2889, 0.988], ["In", 0.76, 0.9489, 0.9984], ["In", 0.5088, 0.7095, 0.9984], ["In", 0.7933, 0.499, 0.9932], ["Hf", 0.6303, 0.718, 0.5932], ["Hf", 0.0223, 0.2157, 0.8394], ["O", 0.069, 0.097, 0.8883], ["O", 0.7318, 0.6347, 0.9638], ["Hf", 0.3688, 0.3703, 0.5916], ["O", 0.9447, 0.7489, 0.8855], ["O", 0.9506, 0.9006, 0.6306], ["O", 0.4038, 0.4717, 0.5462], ["Hf", 0.1389, 0.0964, 0.759], ["Hf", 0.4144, 0.3655, 0.7452], ["O", 0.4726, 0.2663, 0.6114], ["O", 0.1102, 0.1992, 0.5422], ["O", 0.9083, 0.5588, 0.9506], ["O", 0.3398, 0.7144, 0.5597], ["O", 0.6828, 0.1304, 0.8646], ["O", 0.8606, 0.829, 0.9821], ["O", 0.7417, 0.9043, 0.7379], ["O", 0.5711, 0.6717, 0.7941], ["O", 0.534, 0.3864, 0.9], ["Hf", 0.3714, 0.8644, 0.5707], ["O", 0.3807, 0.8729, 0.7995], ["O", 0.016, 0.9931, 0.5629], ["O", 0.8099, 0.0608, 0.796], ["Hf", 0.8481, 0.9696, 0.5842], ["Hf", 0.4743, 0.7554, 0.8283], ["Hf", 0.7717, 0.5934, 0.6786], ["O", 0.3347, 0.0172, 0.5885], ["O", 0.7249, 0.6555, 0.7372], ["O", 0.1294, 0.8786, 0.8952], ["Hf", 0.7784, 0.4601, 0.8508], ["Hf", 0.1443, 0.1816, 0.9269], ["O", 0.4923, 0.6897, 0.6257], ["O", 0.1344, 0.8952, 0.8139], ["O", 0.7245, 0.5127, 0.7926], ["Hf", 0.8608, 0.2699, 0.9281], ["O", 0.2612, 0.0324, 0.9454], ["O", 0.1339, 0.4738, 0.9613], ["Hf", 0.0984, 0.8894, 0.6034], ["Hf", 0.0403, 0.5314, 0.7069], ["O", 0.2405, 0.167, 0.8121], ["Hf", 0.1031, 0.7227, 0.9071], ["O", 0.0261, 0.2833, 0.9385], ["Hf", 0.7943, 0.0511, 0.8984], ["O", 0.7564, 0.6454, 0.559], ["Hf", 0.8679, 0.7096, 0.9408], ["O", 0.5152, 0.594, 0.9487], ["Hf", 0.2208, 0.7595, 0.6968], ["Hf", 0.9554, 0.7817, 0.669], ["O", 0.1928, 0.506, 0.8126], ["O", 0.7099, 0.2833, 0.9322], ["Hf", 0.0588, 0.1299, 0.5896], ["O", 0.5298, 0.0724, 0.6215], ["O", 0.8567, 0.4259, 0.5334], ["O", 0.8956, 0.5489, 0.8308], ["O", 0.1373, 0.2865, 0.8699], ["O", 0.723, 0.8404, 0.5761], ["O", 0.2537, 0.3121, 0.7224], ["O", 0.8737, 0.2847, 0.6866], ["O", 0.0473, 0.9746, 0.7459], ["O", 0.2903, 0.2152, 0.9134], ["O", 0.8293, 0.0486, 0.6974], ["O", 0.6933, 0.9843, 0.9405], ["O", 0.394, 0.4543, 0.6989], ["O", 0.2679, 0.5393, 0.603], ["Hf", 0.3485, 0.0599, 0.8182], ["O", 0.5599, 0.7713, 0.8787], ["Hf", 0.4806, 0.7851, 0.6743], ["Hf", 0.1657, 0.3967, 0.7646], ["O", 0.1532, 0.0336, 0.6177], ["O", 0.1094, 0.5261, 0.6514], ["O", 0.1986, 0.8481, 0.563], ["O", 0.8219, 0.7296, 0.6605], ["O", 0.3802, 0.4106, 0.9668], ["O", 0.6757, 0.5944, 0.628], ["O", 0.3294, 0.4251, 0.8742], ["O", 0.903, 0.952, 0.8843], ["Hf", 0.1088, 0.6006, 0.5949], ["O", 0.327, 0.1628, 0.6436], ["Hf", 0.8096, 0.5137, 0.5849], ["O", 0.6525, 0.4953, 0.6966], ["Hf", 0.4887, 0.1707, 0.6683], ["O", 0.7356, 0.0332, 0.553], ["O", 0.852, 0.1239, 0.9465], ["O", 0.5457, 0.6924, 0.7167], ["O", 0.2752, 0.0162, 0.765], ["O", 0.6942, 0.5467, 0.884], ["Hf", 0.2704, 0.5054, 0.6687], ["Hf", 0.5784, 0.9029, 0.9116], ["Hf", 0.8409, 0.6218, 0.7787], ["O", 0.3356, 0.2508, 0.5529], ["O", 0.6352, 0.1614, 0.7887], ["O", 0.5806, 0.8696, 0.8028], ["Hf", 0.6342, 0.2453, 0.7352], ["O", 0.0225, 0.7221, 0.9592], ["O", 0.4337, 0.9406, 0.933], ["O", 0.0624, 0.7347, 0.6178], ["Hf", 0.6047, 0.4275, 0.6428], ["O", 0.4431, 0.5885, 0.8663], ["O", 0.4633, 0.228, 0.7263], ["Hf", 0.5981, 0.5428, 0.7551], ["Hf", 0.4363, 0.4869, 0.914], ["O", 0.7783, 0.2716, 0.7554], ["O", 0.9103, 0.2935, 0.8081], ["O", 0.7018, 0.3246, 0.8465], ["O", 0.0675, 0.6974, 0.7006], ["O", 0.3032, 0.6555, 0.6696], ["Hf", 0.2505, 0.7914, 0.8162], ["O", 0.9285, 0.8401, 0.7252], ["O", 0.8893, 0.3952, 0.8904], ["O", 0.6989, 0.4103, 0.5968], ["Hf", 0.4251, 0.1344, 0.5786], ["Hf", 0.7756, 0.2068, 0.8144], ["Hf", 0.9415, 0.2998, 0.7443], ["Hf", 0.62, 0.972, 0.5849], ["O", 0.6009, 0.2917, 0.6732], ["O", 0.8929, 0.5665, 0.7221], ["O", 0.574, 0.3772, 0.7542], ["O", 0.5853, 0.793, 0.9552], ["O", 0.7089, 0.9334, 0.8619], ["O", 0.5444, 0.6285, 0.5527], ["O", 0.8878, 0.8778, 0.5321], ["O", 0.5058, 0.1865, 0.9355], ["Hf", 0.2068, 0.2391, 0.6714], ["O", 0.0882, 0.2638, 0.7805], ["O", 0.3423, 0.7994, 0.8688], ["O", 0.8772, 0.1814, 0.8695], ["O", 0.5152, 0.0128, 0.8693], ["Hf", 0.3952, 0.0909, 0.9105], ["O", 0.4047, 0.036, 0.6919], ["Hf", 0.4157, 0.9501, 0.7431], ["Hf", 0.2849, 0.8813, 0.9145], ["O", 0.188, 0.7713, 0.7576], ["O", 0.3003, 0.0048, 0.8708], ["Hf", 0.0558, 0.5757, 0.8252], ["O", 0.2322, 0.7519, 0.9384], ["O", 0.0596, 0.5609, 0.8886], ["Hf", 0.009, 0.4585, 0.9301], ["O", 0.1929, 0.5201, 0.7244], ["O", 0.1256, 0.1543, 0.9875], ["O", 0.6065, 0.8513, 0.647], ["Hf", 0.6337, 0.6605, 0.9162], ["Hf", 0.6108, 0.0214, 0.8205], ["O", 0.1904, 0.1042, 0.7002], ["O", 0.8874, 0.3666, 0.9781], ["O", 0.4121, 0.1817, 0.8546], ["O", 0.1752, 0.8782, 0.6617], ["O", 0.0295, 0.4775, 0.7738], ["O", 0.981, 0.1542, 0.7307], ["Hf", 0.6417, 0.7838, 0.7561], ["O", 0.0399, 0.083, 0.8122], ["O", 0.6134, 0.1032, 0.6998], ["O", 0.3153, 0.3649, 0.7963], ["Hf", 0.8285, 0.827, 0.8526], ["O", 0.7758, 0.75, 0.8035], ["O", 0.3726, 0.8716, 0.6363], ["O", 0.355, 0.8278, 0.7136], ["Hf", 0.0426, 0.8231, 0.7683], ["O", 0.8631, 0.5144, 0.6423], ["O", 0.066, 0.2113, 0.6444], ["O", 0.1463, 0.6977, 0.8449], ["O", 0.4665, 0.4719, 0.6223], ["O", 0.5507, 0.8919, 0.7196], ["Hf", 0.922, 0.1571, 0.6702], ["O", 0.9382, 0.8897, 0.8101], ["O", 0.3461, 0.6731, 0.804], ["O", 0.909, 0.114, 0.6085], ["Hf", 0.4113, 0.6012, 0.587], ["Hf", 0.8822, 0.9882, 0.7502], ["O", 0.9884, 0.684, 0.7872], ["O", 0.5207, 0.0608, 0.5425], ["Hf", 0.6067, 0.2575, 0.8926], ["O", 0.454, 0.5027, 0.7788], ["O", 0.4797, 0.0463, 0.7857], ["O", 0.1321, 0.6253, 0.5336], ["O", 0.3608, 0.8945, 0.5112], ["Hf", 0.2888, 0.2821, 0.8532], ["O", 0.7558, 0.7584, 0.9016], ["O", 0.0537, 0.3738, 0.7114], ["Hf", 0.6786, 0.9693, 0.6861], ["O", 0.5255, 0.8524, 0.5694], ["O", 0.9779, 0.5425, 0.5746], ["Hf", 0.3497, 0.5258, 0.8223], ["Hf", 0.2898, 0.0013, 0.6513], ["O", 0.2633, 0.3606, 0.6368], ["Hf", 0.0413, 0.9646, 0.8553], ["O", 0.7369, 0.9903, 0.6296]]}, "structure_after_r2scan": {"lattice_angstrom": [[13.113, 0.0, 0.0], [0.0, 13.113, 0.0], [0.0, 0.0, 32.515]], "sites_fractional": [["In", 0.988, 0.9636, 0.4963], ["In", 0.2304, 0.2323, 0.5032], ["In", 0.0026, 0.5144, 0.5083], ["In", 0.2374, 0.7292, 0.5085], ["In", 0.4759, 0.9686, 0.4856], ["In", 0.7936, 0.3035, 0.5046], ["In", 0.5125, 0.5231, 0.5008], ["In", 0.7837, 0.758, 0.5164], ["Sb", 0.1251, 0.3822, 0.4578], ["Sb", 0.3642, 0.1257, 0.4491], ["Sb", 0.1322, 0.8607, 0.4513], ["Sb", 0.3747, 0.6324, 0.4516], ["Sb", 0.6284, 0.3781, 0.4568], ["Sb", 0.8789, 0.1311, 0.46], ["Sb", 0.641, 0.8605, 0.4561], ["Sb", 0.8775, 0.6307, 0.4553], ["In", 0.0037, 0.2528, 0.4056], ["In", 0.2452, 0.9957, 0.4012], ["In", 0.9982, 0.7481, 0.4019], ["In", 0.2526, 0.5009, 0.4043], ["In", 0.5, 0.2512, 0.4038], ["In", 0.7495, 0.0021, 0.4063], ["In", 0.5052, 0.7536, 0.4033], ["In", 0.7532, 0.5039, 0.4044], ["Sb", 0.125, 0.125, 0.3529], ["Sb", 0.375, 0.375, 0.3529], ["Sb", 0.125, 0.625, 0.3529], ["Sb", 0.375, 0.875, 0.3529], ["Sb", 0.625, 0.125, 0.3529], ["Sb", 0.875, 0.375, 0.3529], ["Sb", 0.625, 0.625, 0.3529], ["Sb", 0.875, 0.875, 0.3529], ["In", 0.0, 0.0, 0.3025], ["In", 0.25, 0.25, 0.3025], ["In", 0.0, 0.5, 0.3025], ["In", 0.25, 0.75, 0.3025], ["In", 0.5, 0.0, 0.3025], ["In", 0.75, 0.25, 0.3025], ["In", 0.5, 0.5, 0.3025], ["In", 0.75, 0.75, 0.3025], ["Sb", 0.125, 0.375, 0.2521], ["Sb", 0.375, 0.125, 0.2521], ["Sb", 0.125, 0.875, 0.2521], ["Sb", 0.375, 0.625, 0.2521], ["Sb", 0.625, 0.375, 0.2521], ["Sb", 0.875, 0.125, 0.2521], ["Sb", 0.625, 0.875, 0.2521], ["Sb", 0.875, 0.625, 0.2521], ["In", 0.0, 0.25, 0.2016], ["In", 0.25, 0.0, 0.2016], ["In", 0.0, 0.75, 0.2016], ["In", 0.25, 0.5, 0.2016], ["In", 0.5, 0.25, 0.2016], ["In", 0.75, 0.0, 0.2016], ["In", 0.5, 0.75, 0.2016], ["In", 0.75, 0.5, 0.2016], ["Sb", 0.125, 0.125, 0.1512], ["Sb", 0.375, 0.375, 0.1512], ["Sb", 0.125, 0.625, 0.1512], ["Sb", 0.375, 0.875, 0.1512], ["Sb", 0.625, 0.125, 0.1512], ["Sb", 0.875, 0.375, 0.1512], ["Sb", 0.625, 0.625, 0.1512], ["Sb", 0.875, 0.875, 0.1512], ["In", 0.9915, 0.009, 0.1015], ["In", 0.2582, 0.2424, 0.1026], ["In", 0.002, 0.4995, 0.1035], ["In", 0.2512, 0.7498, 0.1004], ["In", 0.5049, 0.9971, 0.099], ["In", 0.7439, 0.25, 0.0956], ["In", 0.5031, 0.4963, 0.0968], ["In", 0.7468, 0.7513, 0.102], ["Sb", 0.1238, 0.365, 0.058], ["Sb", 0.388, 0.139, 0.0463], ["Sb", 0.131, 0.8914, 0.0534], ["Sb", 0.3564, 0.6102, 0.047], ["Sb", 0.626, 0.381, 0.0375], ["Sb", 0.862, 0.1119, 0.0453], ["Sb", 0.6134, 0.8564, 0.0491], ["Sb", 0.8739, 0.6198, 0.0561], ["In", 0.9974, 0.2518, 0.006], ["In", 0.2253, 0.0447, 0.006], ["In", 0.9839, 0.7748, 0.0161], ["In", 0.2438, 0.4627, 0.9988], ["In", 0.4692, 0.2844, 0.9848], ["In", 0.7572, 0.9529, 0.9962], ["In", 0.5013, 0.7035, 0.9973], ["In", 0.7846, 0.4953, 0.9923], ["Hf", 0.6388, 0.7045, 0.5937], ["Hf", 0.0145, 0.2072, 0.8362], ["O", 0.0624, 0.09, 0.8853], ["O", 0.7208, 0.6316, 0.9637], ["Hf", 0.3774, 0.3568, 0.5892], ["O", 0.9352, 0.7442, 0.885], ["O", 0.9507, 0.8882, 0.6267], ["O", 0.4103, 0.459, 0.5431], ["Hf", 0.1325, 0.086, 0.7593], ["Hf", 0.4025, 0.3594, 0.7405], ["O", 0.4726, 0.2438, 0.6099], ["O", 0.1167, 0.1844, 0.5415], ["O", 0.8961, 0.5539, 0.949], ["O", 0.3471, 0.6939, 0.5584], ["O", 0.6722, 0.1236, 0.8635], ["O", 0.853, 0.828, 0.9809], ["O", 0.7368, 0.895, 0.7375], ["O", 0.5627, 0.6625, 0.7929], ["O", 0.5251, 0.3806, 0.9001], ["Hf", 0.3773, 0.8438, 0.5681], ["O", 0.3717, 0.8633, 0.7985], ["O", 0.0224, 0.9801, 0.5601], ["O", 0.7944, 0.0526, 0.7944], ["Hf", 0.8476, 0.9594, 0.5823], ["Hf", 0.4655, 0.7457, 0.8275], ["Hf", 0.7718, 0.5873, 0.6811], ["O", 0.3344, 0.9947, 0.5849], ["O", 0.7207, 0.6499, 0.7362], ["O", 0.1204, 0.872, 0.8943], ["Hf", 0.767, 0.4556, 0.8502], ["Hf", 0.1377, 0.1751, 0.924], ["O", 0.5016, 0.6681, 0.6265], ["O", 0.1263, 0.8875, 0.8124], ["O", 0.7148, 0.5055, 0.7918], ["Hf", 0.8523, 0.2617, 0.9268], ["O", 0.2505, 0.0298, 0.9428], ["O", 0.1208, 0.4672, 0.9614], ["Hf", 0.1003, 0.8737, 0.6003], ["Hf", 0.0171, 0.5209, 0.6908], ["O", 0.2284, 0.1512, 0.8102], ["Hf", 0.0939, 0.7163, 0.9063], ["O", 0.0174, 0.2758, 0.9361], ["Hf", 0.7851, 0.0444, 0.8965], ["O", 0.7682, 0.635, 0.5595], ["Hf", 0.8575, 0.706, 0.9404], ["O", 0.5028, 0.5889, 0.9465], ["Hf", 0.2141, 0.7395, 0.6955], ["Hf", 0.9483, 0.7733, 0.6664], ["O", 0.1871, 0.5111, 0.8064], ["O", 0.7015, 0.2772, 0.9315], ["Hf", 0.0613, 0.1155, 0.5884], ["O", 0.527, 0.0512, 0.62], ["O", 0.8618, 0.4234, 0.5323], ["O", 0.8811, 0.55, 0.8333], ["O", 0.1292, 0.2793, 0.8666], ["O", 0.727, 0.8275, 0.5744], ["O", 0.2387, 0.3258, 0.712], ["O", 0.8649, 0.2681, 0.6835], ["O", 0.0415, 0.9637, 0.7444], ["O", 0.282, 0.2092, 0.9095], ["O", 0.8245, 0.0319, 0.6945], ["O", 0.6839, 0.9784, 0.939], ["O", 0.394, 0.4496, 0.6938], ["O", 0.2827, 0.5166, 0.6021], ["Hf", 0.3415, 0.0462, 0.8157], ["O", 0.5509, 0.7647, 0.8778], ["Hf", 0.4822, 0.768, 0.6733], ["Hf", 0.1459, 0.3982, 0.7619], ["O", 0.1538, 0.0186, 0.6173], ["O", 0.107, 0.5007, 0.641], ["O", 0.2036, 0.8287, 0.5615], ["O", 0.8122, 0.7246, 0.66], ["O", 0.3684, 0.4045, 0.964], ["O", 0.6918, 0.5742, 0.6263], ["O", 0.3239, 0.415, 0.8694], ["O", 0.8938, 0.9457, 0.8824], ["Hf", 0.1194, 0.5924, 0.591], ["O", 0.3253, 0.1403, 0.6395], ["Hf", 0.8256, 0.5083, 0.587], ["O", 0.6566, 0.4843, 0.6961], ["Hf", 0.4875, 0.1544, 0.6659], ["O", 0.7346, 0.0206, 0.5504], ["O", 0.8414, 0.1153, 0.9456], ["O", 0.5416, 0.6731, 0.7157], ["O", 0.2702, 0.003, 0.7623], ["O", 0.6817, 0.5395, 0.8839], ["Hf", 0.2587, 0.4793, 0.6677], ["Hf", 0.5689, 0.8969, 0.9104], ["Hf", 0.8326, 0.6141, 0.7795], ["O", 0.3434, 0.2375, 0.5498], ["O", 0.6211, 0.1563, 0.7882], ["O", 0.5719, 0.8607, 0.8016], ["Hf", 0.6234, 0.2358, 0.7342], ["O", 0.0125, 0.7154, 0.9585], ["O", 0.4237, 0.9354, 0.9316], ["O", 0.0611, 0.722, 0.6127], ["Hf", 0.6212, 0.4115, 0.642], ["O", 0.433, 0.5825, 0.8634], ["O", 0.4492, 0.2216, 0.7204], ["Hf", 0.588, 0.5353, 0.753], ["Hf", 0.4254, 0.4809, 0.9112], ["O", 0.7659, 0.2637, 0.7536], ["O", 0.8989, 0.2775, 0.806], ["O", 0.6912, 0.3186, 0.8452], ["O", 0.057, 0.681, 0.693], ["O", 0.2863, 0.6335, 0.6668], ["Hf", 0.241, 0.78, 0.8145], ["O", 0.9251, 0.8316, 0.7223], ["O", 0.8784, 0.3874, 0.889], ["O", 0.7299, 0.3919, 0.601], ["Hf", 0.4218, 0.117, 0.5774], ["Hf", 0.7636, 0.199, 0.8137], ["Hf", 0.9278, 0.2856, 0.743], ["Hf", 0.62, 0.9582, 0.5822], ["O", 0.6024, 0.2765, 0.6713], ["O", 0.8863, 0.5545, 0.7245], ["O", 0.5614, 0.3684, 0.7509], ["O", 0.5748, 0.7886, 0.9542], ["O", 0.6997, 0.9267, 0.8607], ["O", 0.555, 0.6145, 0.5522], ["O", 0.8878, 0.8714, 0.529], ["O", 0.4951, 0.1814, 0.9331], ["Hf", 0.2082, 0.223, 0.6671], ["O", 0.08, 0.2501, 0.776], ["O", 0.3322, 0.7909, 0.8675], ["O", 0.8666, 0.1736, 0.8688], ["O", 0.5056, 0.0056, 0.8672], ["Hf", 0.3859, 0.0846, 0.9077], ["O", 0.3993, 0.0183, 0.6897], ["Hf", 0.4083, 0.9339, 0.7411], ["Hf", 0.2761, 0.8741, 0.913], ["O", 0.1762, 0.7589, 0.7557], ["O", 0.2923, 0.9951, 0.8688], ["Hf", 0.045, 0.5658, 0.8255], ["O", 0.2233, 0.7444, 0.9371], ["O", 0.0509, 0.5529, 0.8884], ["Hf", 0.9968, 0.4515, 0.9295], ["O", 0.1652, 0.5139, 0.7186], ["O", 0.1201, 0.153, 0.9853], ["O", 0.6105, 0.8306, 0.6465], ["Hf", 0.6235, 0.655, 0.9155], ["Hf", 0.6022, 0.014, 0.8185], ["O", 0.1833, 0.1058, 0.7028], ["O", 0.8814, 0.3621, 0.9761], ["O", 0.4013, 0.1721, 0.8506], ["O", 0.179, 0.8588, 0.6581], ["O", 0.0149, 0.4467, 0.7872], ["O", 0.9664, 0.1384, 0.7295], ["Hf", 0.6371, 0.7759, 0.7565], ["O", 0.0226, 0.0726, 0.8099], ["O", 0.6085, 0.0894, 0.6992], ["O", 0.2986, 0.355, 0.791], ["Hf", 0.8189, 0.8204, 0.852], ["O", 0.7664, 0.7439, 0.8027], ["O", 0.3789, 0.8502, 0.633], ["O", 0.3506, 0.8091, 0.7109], ["Hf", 0.0332, 0.8147, 0.7677], ["O", 0.8902, 0.5238, 0.6466], ["O", 0.0649, 0.1988, 0.6428], ["O", 0.1381, 0.6911, 0.845], ["O", 0.4887, 0.4486, 0.6163], ["O", 0.5464, 0.8763, 0.7177], ["Hf", 0.9178, 0.1423, 0.6682], ["O", 0.928, 0.8815, 0.8083], ["O", 0.3393, 0.6658, 0.8013], ["O", 0.9101, 0.0998, 0.6059], ["Hf", 0.4211, 0.583, 0.5868], ["Hf", 0.8776, 0.9827, 0.7497], ["O", 0.9809, 0.6731, 0.7862], ["O", 0.5183, 0.0435, 0.5409], ["Hf", 0.5994, 0.2524, 0.8915], ["O", 0.4422, 0.4941, 0.7749], ["O", 0.4726, 0.0333, 0.7826], ["O", 0.1396, 0.6094, 0.5295], ["O", 0.3658, 0.8721, 0.508], ["Hf", 0.2792, 0.2725, 0.8485], ["O", 0.7457, 0.7526, 0.9007], ["O", 0.0261, 0.3774, 0.7131], ["Hf", 0.6768, 0.9565, 0.6844], ["O", 0.5311, 0.8331, 0.5678], ["O", 0.9851, 0.5359, 0.5724], ["Hf", 0.3403, 0.518, 0.8188], ["Hf", 0.2935, 0.9773, 0.6469], ["O", 0.2671, 0.3405, 0.6313], ["Hf", 0.0325, 0.9568, 0.854], ["O", 0.7343, 0.9775, 0.6272]]}, "definitions": "The barrier for holes is the channel's valence edge less the insulator's, and that for electrons is the insulator's conduction edge less the channel's. By our own rule, the glass's valence edge passes over one filled level for every 20 anions, which in oxides usually puts it 0.2 to 0.7 eV under the highest, and with nitrogen can put it further. Its conduction edge passes over up to as many empty levels that are spread over fewer than ten atoms.", "notes_on_the_results": {"caveats": ["The channel has next to no gap in this calculation, and any that the real one has would lower the barrier for electrons."]}, "run_times": ["r²SCAN and HSE06 on the channel's crystal in our DFT code (8 atoms): 59 s on 16 vCPUs (AMD EPYC).", "melt, quench and vibrations of the glass with PET-MAD, 6 runs (99 atoms): 858 to 1,550 s each on 4 vCPUs (AMD EPYC, Intel Xeon).", "r²SCAN relaxation of the glass in our DFT code, 6 runs (99 atoms): 121 to 575 s each on 16 vCPUs (AMD EPYC, Intel Xeon).", "levels of the glass in our DFT code, once with HSE06 and twice with dielectric-dependent PBE0, 6 runs (99 atoms): 457 to 883 s each on 16 vCPUs (AMD EPYC, Intel Xeon).", "melt and quench of the insulator on the channel with PET-MAD, 10 runs (274 atoms): 652 to 1,448 s each on 16 vCPUs (AMD EPYC, Intel Xeon).", "r²SCAN relaxation of the stack in our DFT code, 10 runs (274 atoms): 371 to 1,064 s each on 16 vCPUs (AMD EPYC)."]}